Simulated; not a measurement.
{"formula": "Li2RuO3", "space_group": "C2/m", "property": "band gap", "method": {"name": "HSE06, without phonons or spin–orbit coupling", "program": "dft", "known_error": "In our one test on a magnet of a 4d or 5d metal HSE06's gap was about 2 eV wider than the measured one, and in 44 magnetic insulators of 3d metals it missed by 0.7 eV on average."}, "notes": ["Whether the gap is direct is judged in the zone of the magnetic cell, which is twice as large as the crystal's primitive cell and folds its bands.", "An atomic sphere holds only a third to three quarters of a 4d or 5d ion's spin.", "The remaining notes are on the crystal's structure and ground state.", "Without a U, r²SCAN can turn an insulating oxide or halide with moments into a metal.", "r²SCAN can give a metal moments that are too large, or that the real one lacks, and can choose the wrong order."], "caution": "Some of these results are doubtful; see the notes after them.", "values": {"band_gap_eV": 1.67, "gap_type": "indirect", "least_direct_gap_eV": 1.71, "sizes_of_the_largest_moments_within_atomic_spheres_μB": {"Ru": 0.64}}, "measured": ["Measured on Li2RuO3 (monoclinic dimerized honeycomb (valence bond crystal), P21/m): band gap 0.11 eV (single crystal, 300 K, infrared reflectance with Tauc-Lorentz fit)."], "structure": {"cell": {"a": 5.156, "b": 8.304, "c": 5.193, "beta": 110.02}, "sites": [["Li", "2a", 0, 0, 0], ["Li", "2d", 0, 0.5, 0.5], ["Li", "4g", 0, 0.3327, 0], ["Ru", "4h", 0, 0.1486, 0.5], ["O", "4i", 0.2526, 0, 0.7653], ["O", "8j", 0.2544, 0.1739, 0.2782]], "relaxed_in": "r²SCAN", "starting_structure": "a calculated one from the Materials Project"}, "ground_state": {"method": "r²SCAN", "program": "dft", "energy_above_hull_meV_per_atom": 0, "band_gap_eV": 0.0, "magnetic_order": "antiferromagnetic", "kind_of_order_is_decided_in_this_method": false}, "notes_on_the_results": {"notes": ["HSE06's state is the lower of two that were found with the d or f orbitals filled differently, by 14 meV per atom.", "HSE06 can hold up moments and open a false gap in a compound of a 4d or 5d metal that is really a metal, as many ruthenates and molybdates are.", "The structure was relaxed as a metal's, since r²SCAN leaves it no gap.", "The remaining notes are on the crystal's structure and ground state.", "The magnetic order is undecided, since the lowest states are too close to rank with confidence.", "The ground state leaves out spin–orbit coupling, which is strong on Ru, and can change or remove the moments, and with them the order and any gap."]}, "run_times": {"this_property": ["HSE06 single point with band energies (24 atoms, 75 k-points, bands at 9 k-points, spin-polarised): 82 s on 16 vCPUs (AMD EPYC).", "PBEsol+U single point, 4 runs (24 atoms, 12 k-points, spin-polarised): 5 to 10 s each on 4 vCPUs (AMD EPYC), summing to 29 s.", "PBEsol+U search for the lowest filling of the orbitals (24 atoms, 12 k-points, spin-polarised, light settings): 99 s on 4 vCPUs (AMD EPYC).", "HSE06 single point with band energies, 2 runs (24 atoms, 75 k-points, spin-polarised): 7.8 min (bands at 7 k-points) and 10 min (bands at 9 k-points) on 16 vCPUs (AMD EPYC).", "Together these used 5.3 vCPU-hours."]}}